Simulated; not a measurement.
{"formula": "LiAu5", "space_group": "Cmmm", "property": "electric field gradients and quadrupole couplings", "method": {"name": "r²SCAN", "program": "dft", "known_error": "These runs use's own PAW data, which differ from the ground state's."}, "notes": ["The gradients are for atoms at rest. Vzz is the tensor's principal value of largest size. A coupling is the size of eQVzz/h, for the isotope's tabulated quadrupole moment Q (Stone, IAEA, INDC(NDS)-0833, 2021). A site's number counts its element's sites in the structure's order.", "Spin–orbit coupling is left out, which can move the gradients at and beside Au. In our tests it moved some heavy elements' by next to nothing, and Bi's in Bi₂Se₃ by over half."], "caution": "Some of these results are doubtful; see the notes after them.", "values": {"sites": {"Li": {"Vzz_1e21_V_per_m2": 0.01}, "Au1": {"Vzz_1e21_V_per_m2": -14.3, "asymmetry": 0.06, "Vzz_axis": "along b", "isotope": "197Au", "quadrupole_coupling_size_MHz": 189, "highest_NQR_line_MHz": 94.7}, "Au2": {"Vzz_1e21_V_per_m2": -9.16, "asymmetry": 0.17, "Vzz_axis": "along c", "isotope": "197Au", "quadrupole_coupling_size_MHz": 121, "highest_NQR_line_MHz": 60.9}, "Au3": {"Vzz_1e21_V_per_m2": -6.14, "asymmetry": 0.08, "Vzz_axis": "along a", "isotope": "197Au", "quadrupole_coupling_size_MHz": 81.2, "highest_NQR_line_MHz": 40.7}}}, "structure": {"cell": {"a": 3.955, "b": 12.475, "c": 4.075}, "sites": [["Li", "2a", 0, 0, 0], ["Au", "2c", 0.5, 0, 0.5], ["Au", "4i", 0, 0.3404, 0], ["Au", "4j", 0, 0.164, 0.5]], "relaxed_in": "r²SCAN", "starting_structure": "a calculated one from the Alexandria database"}, "ground_state": {"method": "r²SCAN", "program": "dft", "energy_above_hull_meV_per_atom": 0, "magnetic_order": "none"}, "notes_on_the_results": {"notes": ["By Löwdin's projections in the DFT code, Au1's d orbitals hold 9.78 electrons, and dxy + dx²−y² − (dxz + dyz)/2 − dz² is +0.04, with z along the axis of Vzz; Au2's d orbitals hold 9.79 electrons, and dxy + dx²−y² − (dxz + dyz)/2 − dz² is +0.02, with z along the axis of Vzz; Au3's d orbitals hold 9.77 electrons, and dxy + dx²−y² − (dxz + dyz)/2 − dz² is +0.02, with z along the axis of Vzz. These counts move charge from anions to cations, so they compare only between sites with like neighbours, and to about 0.03 electron. A positive imbalance makes Vzz more positive, but uneven p orbitals, which aren't counted, often outweigh it.", "The gradient at Au1, Au2 and Au3 is less sure than the known error says. Those of linear gold(I) were 11 to 38% too small, and those of square-planar gold(III) up to 1.9 mm/s off, most of all where the measured one is near zero.", "At Li, a coarser mesh of k-points may change the gradient by up to a quarter, or by 0.04 × 10²¹ V/m² where it is small.", "At Li the asymmetry comes out as 0.91, and 7Li's coupling and highest NQR line as 0.0073 and 0.0041 MHz. Only Vzz is given as a value, and it shows only that the gradient is near zero, since in a metal so small a one may be mostly the k-mesh's noise.", "Where the asymmetry is near 1, Vzz's sign and axis say little."]}, "run_times": {"this_property": ["r²SCAN single point with electric field gradients (6 atoms, 3,822 k-points): 3.0 min on 4 vCPUs (Intel Xeon).", "r²SCAN single point with electric field gradients on a coarser k-mesh as a check (6 atoms, 1,920 k-points): 23 s on 4 vCPUs (Intel Xeon).", "r²SCAN single point (6 atoms, 864 k-points): 41 s on 4 vCPUs (Intel Xeon).", "Together these used 16 vCPU-minutes."]}}